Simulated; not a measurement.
{"formula": "LaIrZn2Al", "space_group": "Imm2", "property": "orbital make-up of the electronic states", "method": {"name": "r²SCAN, with Löwdin's projections of the states", "program": "our DFT code", "known_error": "In our tests on 61 crystals, our DFT code and VASP agreed within 0.05 eV on a centre and 1 point on a share nine times in ten, but another choice of orbitals often changes a share by 10 to 60% of itself, and typically moves a centre by 0.1 eV, or by 0.3 for an early metal's d and 0.7 for a metal's p."}, "notes": ["Our DFT code projects the states on free atoms' orbitals, made orthogonal by Löwdin's method, and our own script averages over energy, so counts and shares are approximate.", "A shell's centre is the mean energy of the middle 80% of its filled states, over all its element's atoms, and its marks are the means around their 10% and 90% points. Its count includes its share of the bonds, so a formally empty shell has one too.", "In our tests against measurement (in arXiv:1505.05245 and arXiv:2007.11150), r²SCAN put the d states of Zn and Cd 1.6 to 3.2 eV too high.", "Energies are from the Fermi level, and states are counted down to −12 eV, or −17 for La 5d, Zn 3d and Al 3p. A shell may have gaps between its marks, so its centre is a mean and needn't be a level. Weight in a distant band can pull a mark far out, and the centre too.", "Densities of states are of both spins, and are converged to about 5%, except beside narrow peaks and in dips. Those at the Fermi level are averaged over about 0.1 eV, so beside a steep edge they take in its tail.", "The rest of the states lies in shells that aren't named, such as most elements' outer s, or in no orbital, as between the atoms. Most metals' empty p shells aren't projected on, so their neighbours' counts and shares take in part of that weight.", "The d shell of La is wide enough to take in part of the neighbours' states, so its weight in the filled states and at the Fermi level can be too high.", "The f shell of La is empty in the free atom, so its count is mixed in from other states, and its weight in the filled states and at the Fermi level depends much on the projection.", "These states are calculated without spin–orbit coupling, which would split Ir 5d."], "structure": {"cell": {"a": 4.041, "b": 4.282, "c": 11.15}, "sites": [["La", "2a", 0, 0, 0], ["Ir", "2a", 0, 0, 0.3876], ["Zn", "2a", 0, 0, 0.6155], ["Zn", "2b", 0, 0.5, 0.2574], ["Al", "2b", 0, 0.5, 0.7577]], "relaxed_in": "r²SCAN", "starting_structure": "a calculated one from the Alexandria database"}, "values": {"filled_shells": {"La 5d": {"electrons_per_atom": 2.3, "centre_eV": -2.56, "lower_mark_eV": -6.1, "upper_mark_eV": -0.4}, "La 4f": {"electrons_per_atom": 0.2, "centre_eV": -1.68, "lower_mark_eV": -4.4, "upper_mark_eV": -0.2}, "Ir 5d": {"electrons_per_atom": 8.3, "centre_eV": -2.6, "lower_mark_eV": -4.3, "upper_mark_eV": -1.2}, "Zn 3d": {"electrons_per_atom": 9.9, "centre_eV": -7.41, "lower_mark_eV": -7.8, "upper_mark_eV": -7.0}, "Al 3p": {"electrons_per_atom": 2.6, "centre_eV": -3.15, "lower_mark_eV": -6.8, "upper_mark_eV": -0.5}}, "states_at_the_fermi_level_per_eV_per_atom": 0.51, "mean_states_per_eV_per_atom_in_ranges_from_the_fermi_level": {"−1.5 to 0 eV": 0.5, "−0.3 to 0 eV": 0.52, "0 to 0.3 eV": 0.52, "0 to 1.5 eV": 0.54}, "shares_at_the_fermi_level_percent": {"La 5d": 28, "Al 3p": 20, "Ir 5d": 17, "La 4f": 4, "Zn 3d": 1, "the rest": 30}, "states_at_the_fermi_level_per_eV_per_atom_of_its_element": {"La 5d": 0.71, "La 4f": 0.099, "Ir 5d": 0.44, "Zn 3d": 0.012, "Al 3p": 0.52}}, "ground_state": {"method": "r²SCAN", "program": "our DFT code", "energy_above_hull_meV_per_atom": 106, "magnetic_order": "none"}, "notes_on_the_results": {"notes": ["Within 1.5 eV of the Fermi level the density of states, per eV and atom and averaged over about 0.1 eV, is highest (0.67) at +1.05 eV. Within 1.5 eV of the Fermi level it is lowest (0.22) at the upper end of that range."]}, "run_times": {"this_property": ["Our DFT code, r²SCAN single point with density of states (5 atoms, 9×9×9 k-mesh, 17×17×17 k-mesh for the density of states): 22 s on 16 vCPUs (AMD EPYC)."]}}